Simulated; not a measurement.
{"formula": "KFeMo2O8", "space_group": "C2/c", "property": "electronic permittivity and Born charges", "method": {"name": "HSE06 perturbation theory, with the ions held, on the structure from r²SCAN+U (U = 2.5 eV on Fe and 2.7 eV on Mo), in its magnetic order", "program": "dft", "known_error": "In our tests of HSE06 on 15 magnetic insulators, beside four in which it gave no value or didn't finish, the electronic permittivity was typically 6% from the measured one, and no crystal's mean error was much over 10%, except in two compounds of Eu, whose values were 20 and 51% too high."}, "notes": ["The indices and the reflectance, at normal incidence, hold well below the gap and above the vibrations, and the polarisability is by Clausius and Mossotti's relation. A single permittivity is a mean over directions, and the single index and the reflectance follow from the mean electronic permittivity. The principal indices are listed lowest first, and the birefringence is their spread.", "Tensors have x along a and y in the plane of a and b, and a Born tensor is that of the atom at its site's listed position, with a row for each direction of the field. An element's sites are numbered in the structure's order.", "The structure's stability wasn't tested in HSE06.", "The remaining notes are on the crystal's structure and ground state.", "In our tests on oxides, the gap in r²SCAN with a U missed measured ones by 0.5 eV on average, and was about as often too wide as too narrow.", "r²SCAN+U can choose the wrong magnetic order, or give one to a crystal that really has none."], "values": {"electronic_permittivity": 3.32, "refractive_index": 1.82, "principal_refractive_indices": [1.749, 1.854, 1.864], "birefringence": 0.115, "reflectance_below_the_gap": 0.085, "electronic_polarisability_Å3_per_formula_unit": 20.7, "electronic_permittivity_tensor": [[3.48, 0, 0.01], [0, 3.44, 0], [0.01, 0, 3.06]], "born_charges_e": [{"site": "K", "mean": 1.24, "tensor": [[1.24, 0, 0], [0, 1.22, 0], [-0.04, 0, 1.27]]}, {"site": "Fe", "mean": 5.16, "tensor": [[5.75, -0.23, -0.02], [0.23, 5.62, -0.72], [0.03, 0.49, 4.11]]}, {"site": "Mo", "mean": 4.48, "tensor": [[4.73, -0.15, 0.02], [0.09, 4.72, -0.3], [0.05, 0.16, 3.98]]}, {"site": "O1", "mean": -2.13, "tensor": [[-1.77, -1.5, -0.58], [-1.5, -3.32, -1.0], [-0.5, -0.69, -1.31]]}, {"site": "O2", "mean": -2.06, "tensor": [[-1.63, -1.38, -0.82], [-1.36, -3.19, -1.34], [-0.62, -1.14, -1.37]]}, {"site": "O3", "mean": -2.13, "tensor": [[-4.17, 0.11, 1.39], [0.13, -0.88, -0.05], [1.08, 0.08, -1.34]]}, {"site": "O4", "mean": -1.35, "tensor": [[-0.65, -0.03, -0.01], [-0.04, -0.75, 0.37], [-0.01, 0.52, -2.65]]}]}, "structure": {"cell": {"a": 9.866, "b": 5.606, "c": 14.361, "beta": 90.8}, "sites": [["K", "4e", 0, 0.0542, 0.25], ["Fe", "4a", 0, 0, 0], ["Mo", "8f", 0.1711, 0.4779, 0.6186], ["O", "8f", 0.0766, 0.2097, 0.5998], ["O", "8f", 0.0924, 0.2795, 0.0601], ["O", "8f", 0.1584, 0.0596, 0.4185], ["O", "8f", 0.1729, 0.4592, 0.2359]], "relaxed_in": "r²SCAN+U (U = 2.5 eV on Fe and 2.7 eV on Mo)", "starting_structure": "a calculated one from the Materials Project"}, "ground_state": {"method": "r²SCAN+U", "program": "dft", "energy_above_hull_meV_per_atom": 0, "magnetic_order": "antiferromagnetic"}, "notes_on_the_results": {"notes": ["The remaining notes are on the crystal's structure and ground state.", "The crystal's relaxation began in space group P-3c1 with 24 atoms in the primitive cell, and didn't keep that symmetry."]}, "run_times": {"this_property": ["HSE06 single point (48 atoms, 6 k-points, spin-polarised): 80 s on 16 vCPUs (Intel Xeon).", "HSE06 DFPT permittivity and Born charges with their ground state (48 atoms, 6 k-points, further k-points of its own for the field's response, spin-polarised): 11 min on 32 vCPUs (Intel Xeon).", "Together these used 6.3 vCPU-hours."]}}